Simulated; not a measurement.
{"material": "Immm V₃B₄(112) on Fm-3m Pd(111)", "family": "joints between two conductors", "design": {"substrate": "Pd", "film": "V3B4", "fit": 1}, "method": "One abrupt interface between two stoichiometric slabs in vacuum, at 0 K, with the film strained to the substrate. Indices are on the axes of each space group's standard setting. Each crystal was relaxed beforehand in r²SCAN+rVV10 in VASP. The learned potential PET-MAD ranked its faces and endings, and with D3 chose the arrangement, and but for magnetic metals and some other magnets set the film's thinning and inner displacements and each slab's far face, which DFT holds as they are. r²SCAN+rVV10 in our DFT code (PAW, 480 eV, dipole correction) relaxed up to 6 Å on each side of the interface, and the same atoms of each slab alone, for up to three pairs of endings. The values are those of the pair with the highest work of separation less the cost of its two cuts, which is the potential's less what the bare slabs gain in DFT.", "check_against_measurements": {"summary": "The works were compared with published values for 30 pairs. The 6 pairs of solid elements, whose values rest on estimated surface energies, were 0.27 J/m² off (root mean square), but the 24 of a metal on a carbide, nitride or boride, mostly measured as liquid drops and then raised by 28% (the median by which the solid metals' calculated surface energies exceed their liquids' measured surface tensions), were 1.3 J/m² too high on average, and their differences hardly beat predicting none (1.15 against 1.26 J/m²). The work functions of 41 faces, nearly all of elements, were 0.31 eV off, and 0.11 eV too low on average. Works between other compounds, and the distance, are unchecked. About a fifth of the library was added after this comparison: most of its magnets, ordered alloys and semimetals, every crystal of over 24 atoms, and those with Pr, Nd or a noble gas.", "properties": {"work of separation": {"bar": "missed, with an error in a change of 1.18 J/m², against a bar of 0.45 and 1.44 for predicting no change", "least_change_taken_as_resolved": "1.45 J/m²"}, "contact potential": {"bar": "missed, with an error in a change of 0.41 eV, against a bar of 0.30 and 0.82 for predicting no change", "least_change_taken_as_resolved": "0.45 eV"}}}, "warnings": ["Nothing tests how far the two crystals would react in time, or whether this interface could be grown. Other faces, endings or oxygen contents can give very different values."], "substrate": {"formula": "Pd", "space_group": "Fm-3m", "lattice_lengths_A": [3.897, 3.897, 3.897], "face": "(111)", "cells_in_the_ending": 1, "outer_planes_before_relaxing": "Pd, Pd at 2.3 Å", "bare_work_function_eV": 5.34}, "film": {"formula": "V3B4", "space_group": "Immm", "lattice_lengths_A": [2.967, 3.022, 13.148], "face": "(112)", "cells_in_the_ending": 1, "outer_planes_before_relaxing": "VB₂, V₂B at 0.6 Å, B at 0.9 Å, VB₂ at 2.1 Å", "on_the_relaxed_bare_face": "each element's outermost atom lies at a depth of 0.0 Å for B and 0.3 Å for V", "note": "The lattice lengths are the unstrained crystal's, and the bare levels the strained film's.", "bare_work_function_eV": 4.83}, "fit": "2 cells of V₃B₄(112) on 9 of Pd(111), with [3-1-1] along [10-1], in 59.2 Å² and 138 atoms; the film is strained by +3.7% and −2.4% in the plane and −0.2% along its normal", "values": {"work_of_separation_J_per_m2": 4.28, "shortest_distance_across_A": 2.06, "contact_potential_eV": -0.51}, "standard_errors": {}, "definitions": {"work_of_separation_J_per_m2": "The energy to part the interface into two relaxed slabs, with the film still strained.", "shortest_distance_across_A": "The shortest distance between an atom of the substrate and one of the film.", "contact_potential_eV": "The film's work function less the substrate's, on the bare faces that join."}, "search": ["the learned potential PET-MAD, with D3's dispersion, relaxed 32 placings, and has a work of separation of 4.67 J/m² for this one", "V₃B₄ ends, before relaxing and in one cell of its face, in VB₂, V₂B at 0.6 Å, B at 0.9 Å, VB₂ at 2.1 Å"], "other_endings": [], "bonding": "shortest distance across 2.06 Å (B–Pd, the film's atom first); contacts within 1.17 times their covalent radii and 0.7 Å of both atoms' shortest: B–Pd 18.6 per nm² at 2.06–2.57 Å, V–Pd 18.6 per nm² at 2.30–2.81 Å", "structure": {"cell_A": [[8.267, 0.0, 0.0], [-4.134, 7.16, 0.0], [0.0, 0.0, 38.4]], "symbols": "Pd Pd Pd Pd Pd Pd Pd Pd Pd Pd Pd Pd Pd Pd Pd Pd Pd Pd Pd Pd Pd Pd Pd Pd Pd Pd Pd Pd Pd Pd Pd Pd Pd Pd Pd Pd Pd Pd Pd Pd Pd Pd Pd Pd Pd Pd Pd Pd Pd Pd Pd Pd Pd Pd B B V V V B B B B V V V B B B B V V V B B B B V V V B B B B V V V B B B B V V V B B B B V V V B B B B V V V B B B B V V V B B B B V V V B B B B V V V B B B B V V V B B", "substrate_atoms": 54, "positions_from_the_learned_potential_A": [[1.38, 0.8, 7.32], [0.0, 1.59, 9.57], [-1.38, 2.39, 11.8], [1.4, 0.81, 14.01], [0.05, 1.62, 16.21], [4.08, 7.13, 18.3], [0.0, 3.18, 7.32], [-1.38, 3.97, 9.57], [5.51, 4.77, 11.8], [0.01, 3.19, 14.03], [-1.36, 3.98, 16.27], [-1.23, 2.35, 18.48], [-1.38, 5.57, 7.32], [-2.75, 6.36, 9.57], [-4.13, 7.16, 11.8], [-1.37, 5.57, 14.01], [-2.74, 6.35, 16.19], [-2.74, 4.82, 18.5], [4.14, 0.8, 7.32], [2.76, 1.59, 9.57], [1.38, 2.39, 11.8], [4.14, 0.8, 14.04], [2.8, 1.62, 16.34], [-1.4, 7.15, 18.46], [2.76, 3.18, 7.32], [1.38, 3.97, 9.57], [0.0, 4.77, 11.8], [2.76, 3.19, 14.07], [1.38, 3.97, 16.36], [1.53, 2.37, 18.71], [1.38, 5.57, 7.32], [0.0, 6.36, 9.57], [-1.38, 7.16, 11.8], [1.37, 5.56, 14.02], [0.0, 6.36, 16.26], [0.01, 4.79, 18.63], [6.89, 0.8, 7.32], [5.51, 1.59, 9.57], [4.13, 2.39, 11.8], [6.89, 0.8, 14.03], [5.53, 1.61, 16.31], [5.51, 0.0, 18.5], [5.51, 3.18, 7.32], [4.13, 3.97, 9.57], [2.76, 4.77, 11.8], [5.51, 3.19, 14.05], [4.14, 3.97, 16.35], [4.37, 2.4, 18.82], [4.14, 5.57, 7.32], [2.76, 6.36, 9.57], [1.38, 7.16, 11.8], [4.13, 5.56, 14.02], [2.71, 6.32, 16.21], [2.81, 4.79, 18.68], [-1.67, 6.27, 31.08], [5.58, 2.08, 30.92], [-0.12, 4.83, 30.82], [5.25, 4.35, 30.56], [2.31, 3.84, 30.41], [-1.26, 2.97, 30.63], [4.0, 2.41, 30.39], [-1.27, 4.08, 29.14], [3.95, 3.52, 28.96], [-1.7, 6.23, 28.89], [5.72, 2.16, 28.65], [0.73, 5.24, 28.46], [5.41, 4.36, 28.41], [2.36, 3.79, 28.24], [-2.86, 5.52, 27.12], [4.41, 1.37, 26.94], [-1.24, 4.07, 26.91], [4.11, 3.57, 26.67], [-0.87, 6.66, 26.44], [5.88, 2.2, 26.42], [0.75, 5.2, 26.23], [5.87, 3.37, 25.13], [2.81, 2.79, 24.93], [-2.84, 5.5, 24.91], [4.58, 1.42, 24.68], [-0.41, 4.5, 24.45], [4.28, 3.63, 24.42], [-0.85, 6.63, 24.24], [4.27, 4.79, 23.12], [1.21, 4.22, 22.96], [5.89, 3.33, 22.9], [2.98, 2.84, 22.67], [-2.0, 5.93, 22.44], [4.75, 1.47, 22.4], [-0.38, 4.49, 22.25], [4.68, 2.63, 21.07], [-0.38, 5.63, 20.88], [4.31, 4.76, 20.92], [1.37, 4.26, 20.82], [-1.57, 3.78, 20.55], [3.07, 2.95, 20.38], [-1.98, 5.92, 20.21], [0.4, 2.69, 31.08], [3.51, 5.66, 30.92], [1.94, 1.25, 30.82], [7.32, 0.77, 30.56], [4.38, 0.26, 30.41], [-3.32, 6.55, 30.63], [1.93, 5.99, 30.39], [0.79, 0.5, 29.14], [1.88, 7.1, 28.96], [0.37, 2.65, 28.89], [3.65, 5.74, 28.65], [2.79, 1.66, 28.46], [7.48, 0.78, 28.41], [4.43, 0.21, 28.24], [-0.8, 1.94, 27.12], [2.35, 4.95, 26.94], [0.83, 0.49, 26.91], [2.05, 7.15, 26.67], [1.2, 3.08, 26.44], [3.81, 5.78, 26.42], [2.82, 1.62, 26.23], [3.8, 6.95, 25.13], [0.74, 6.37, 24.93], [-0.77, 1.92, 24.91], [2.52, 5.0, 24.69], [1.66, 0.92, 24.45], [6.35, 0.05, 24.41], [1.22, 3.04, 24.24], [6.34, 1.21, 23.1], [3.28, 0.63, 22.95], [3.83, 6.92, 22.91], [0.91, 6.42, 22.69], [0.06, 2.35, 22.44], [2.68, 5.06, 22.42], [1.7, 0.91, 22.25], [2.64, 6.2, 21.09], [1.66, 2.06, 20.92], [6.35, 1.18, 20.88], [3.44, 0.67, 20.78], [0.55, 0.19, 20.53], [1.08, 6.45, 20.41], [0.01, 2.33, 20.25]], "relaxed_positions_A": [[1.38, 0.8, 7.32], [0.0, 1.59, 9.57], [-1.38, 2.39, 11.8], [1.37, 0.82, 14.01], [0.04, 1.65, 16.21], [4.06, 7.2, 18.31], [0.0, 3.18, 7.32], [-1.38, 3.97, 9.57], [5.51, 4.77, 11.8], [-0.01, 3.22, 14.03], [-1.37, 4.02, 16.28], [-1.27, 2.42, 18.5], [-1.38, 5.57, 7.32], [-2.75, 6.36, 9.57], [-4.13, 7.16, 11.8], [-1.4, 5.59, 14.02], [-2.76, 6.38, 16.2], [-2.76, 4.84, 18.55], [4.14, 0.8, 7.32], [2.76, 1.59, 9.57], [1.38, 2.39, 11.8], [4.12, 0.82, 14.05], [2.78, 1.64, 16.33], [-1.44, 7.19, 18.48], [2.76, 3.18, 7.32], [1.38, 3.97, 9.57], [0.0, 4.77, 11.8], [2.73, 3.21, 14.08], [1.38, 4.0, 16.38], [1.48, 2.42, 18.71], [1.38, 5.57, 7.32], [0.0, 6.36, 9.57], [-1.38, 7.16, 11.8], [1.34, 5.58, 14.04], [-0.01, 6.38, 16.28], [-0.01, 4.84, 18.65], [6.89, 0.8, 7.32], [5.51, 1.59, 9.57], [4.13, 2.39, 11.8], [6.86, 0.82, 14.03], [5.52, 1.63, 16.31], [5.49, 0.05, 18.55], [5.51, 3.18, 7.32], [4.13, 3.97, 9.57], [2.76, 4.77, 11.8], [5.49, 3.21, 14.05], [4.13, 3.99, 16.37], [4.31, 2.43, 18.81], [4.14, 5.57, 7.32], [2.76, 6.36, 9.57], [1.38, 7.16, 11.8], [4.1, 5.58, 14.02], [2.7, 6.34, 16.23], [2.79, 4.85, 18.73], [-1.66, 6.24, 31.14], [5.6, 2.04, 30.97], [-0.11, 4.8, 30.88], [5.27, 4.32, 30.62], [2.33, 3.81, 30.47], [-1.24, 2.94, 30.68], [4.01, 2.38, 30.44], [-1.26, 4.05, 29.19], [3.96, 3.49, 29.02], [-1.68, 6.2, 28.95], [5.73, 2.13, 28.7], [0.74, 5.2, 28.52], [5.43, 4.33, 28.47], [2.38, 3.76, 28.29], [-2.85, 5.49, 27.17], [4.43, 1.34, 26.99], [-1.22, 4.04, 26.96], [4.13, 3.54, 26.72], [-0.86, 6.63, 26.5], [5.9, 2.17, 26.48], [0.77, 5.17, 26.28], [5.89, 3.34, 25.18], [2.83, 2.76, 24.99], [-2.82, 5.47, 24.97], [4.59, 1.39, 24.73], [-0.39, 4.48, 24.51], [4.29, 3.6, 24.47], [-0.83, 6.61, 24.29], [4.28, 4.77, 23.17], [1.22, 4.19, 23.01], [5.9, 3.31, 22.95], [3.0, 2.82, 22.72], [-2.0, 5.92, 22.48], [4.76, 1.45, 22.43], [-0.37, 4.47, 22.3], [4.69, 2.59, 21.11], [-0.37, 5.61, 20.93], [4.32, 4.75, 20.97], [1.35, 4.22, 20.86], [-1.55, 3.77, 20.57], [3.07, 2.94, 20.42], [-1.95, 5.92, 20.24], [0.41, 2.66, 31.14], [3.53, 5.62, 30.97], [1.96, 1.22, 30.88], [7.33, 0.74, 30.62], [4.39, 0.23, 30.47], [-3.31, 6.52, 30.68], [1.94, 5.96, 30.44], [0.81, 0.47, 29.19], [1.9, 7.07, 29.02], [0.38, 2.62, 28.95], [3.66, 5.71, 28.7], [2.81, 1.62, 28.52], [7.49, 0.75, 28.47], [4.44, 0.18, 28.29], [-0.78, 1.91, 27.17], [2.36, 4.92, 26.99], [0.85, 0.46, 26.96], [2.06, 7.12, 26.72], [1.21, 3.05, 26.5], [3.83, 5.75, 26.48], [2.83, 1.59, 26.28], [3.82, 6.92, 25.18], [0.76, 6.34, 24.99], [-0.76, 1.89, 24.97], [2.52, 4.97, 24.74], [1.68, 0.9, 24.5], [6.36, 0.03, 24.47], [1.23, 3.02, 24.29], [6.35, 1.19, 23.15], [3.29, 0.61, 22.99], [3.84, 6.89, 22.96], [0.93, 6.41, 22.73], [0.08, 2.33, 22.49], [2.69, 5.03, 22.46], [1.71, 0.89, 22.28], [2.65, 6.16, 21.12], [1.67, 2.04, 20.95], [6.39, 1.16, 20.93], [3.45, 0.65, 20.82], [0.55, 0.17, 20.51], [1.08, 6.43, 20.44], [0.02, 2.33, 20.29]], "largest_force_eV_per_A": 0.019}, "run_times": ["structure search with the learned potential PET-MAD and D3 (138 atoms): 207 s on 16 vCPUs (AMD EPYC).", "r²SCAN+rVV10 relaxation of a slab in our DFT code, 3 runs (54 to 138 atoms): 30 to 305 s each on 16 vCPUs (Intel Xeon).", "r²SCAN+rVV10 single point of a slab in our DFT code (138 atoms): 421 s on 60 vCPUs (AMD EPYC).", "r²SCAN+rVV10 single point of a slab in our DFT code, 2 runs (54 to 84 atoms): 79 to 180 s each on 16 vCPUs (Intel Xeon)."]}